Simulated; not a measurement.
{"formula": "Hg2SeS", "space_group": "P3m1", "property": "surface energy and work function", "of": {"face": "(1 1 -2 0)", "termination": "Hg2SeS, with Hg2SeS at 2.13 Å beneath it as cut"}, "method": {"name": "r²SCAN+rVV10 on a slab", "program": "dft", "known_error": "In our r²SCAN tests, work functions were 0.2 eV too low on average and up to 0.7 (37 faces of 16 crystals), and five elements' mean surface energies within 21% of measurement; compounds' are untested."}, "notes": ["The surface stress is rough: in our test on one face of a metal, it went from 0.8 to 1.9 N/m with the mesh and the thickness.", "The cut breaks 3.9 Hg–S (2.58 Å) and 3.9 Hg–Se (2.64 Å) bonds per nm², for the two new faces together.", "The slab is bare and stoichiometric. A learned potential (PET-OMat) chose its cut and starting positions, from which r²SCAN+rVV10 relaxed it. A reconstruction may have been missed, and no other thickness was tried.", "The values leave out spin–orbit coupling."], "caution": "Some of these results are doubtful; see the notes after them.", "structure": {"cell": {"a": 4.251, "c": 6.971}, "sites": [["Hg", "1a", 0, 0, 0], ["Hg", "1b", "1/3", "2/3", 0.4777], ["Se", "1a", 0, 0, 0.6174], ["S", "1b", "1/3", "2/3", 0.1117]], "relaxed_in": "r²SCAN+rVV10", "starting_structure": "a calculated one from the Alexandria database", "slab": {"atoms": 28, "thickness_A": 14.9, "surface_cell": {"a": 6.97, "b": 7.36, "gamma": 90.0}}}, "values": {"surface_energy_J_per_m2": 0.25, "work_function_eV": null, "tensile_surface_stress_averaged_over_directions_N_per_m": 0.4, "outer_atoms_move_out_from_slab_middle_A": {"Hg": -0.19, "S": -0.13, "Se": 0.16}}, "ground_state": {"method": "r²SCAN+rVV10", "program": "dft", "energy_above_hull_meV_per_atom": 43, "magnetic_order": "none"}, "notes_on_the_results": {"notes": ["The crystal has next to no gap, but the slab has one of 0.78 eV, and its Fermi level is taken at the middle of that. So its levels are unreliable, and aren't given as values.", "Relaxing moves Hg atoms by up to 1.3 Å, so the values are of a face that has rearranged, and may no longer end as it was cut.", "The atoms of so soft a crystal can stay where the learned potential left them, with forces under the limit, so the outer atoms' moves are unsure.", "The remaining notes are on the crystal's structure and ground state.", "Another structure of this formula, one from the Materials Project in space group P-4m2, lies 5 meV per atom below the crystal.", "The ground state's bands, in r²SCAN+rVV10, touch or overlap only slightly, and that functional can close a real gap."]}, "run_times": {"this_property": ["The learned potential PET-OMat, first guess at the structure, which DFT may not use (4 atoms): 9 s on 4 vCPUs (AMD EPYC).", "The learned potential PET-OMat, screening and relaxations of candidate slabs, 3 runs (at most 112 atoms): from 21 s (1 face) to 4.5 min (12 faces) on 16 vCPUs (AMD EPYC), summing to 5.3 min.", "r²SCAN+rVV10 relaxation in a fixed cell, 4 runs (cell with vacuum): from 5 s (8 atoms, 81 k-points, 4 steps) to 3.4 min (32 atoms, 30 k-points, 8 steps) on 16 vCPUs, summing to 5.5 min.", "r²SCAN+rVV10 single point, 4 runs: from 25 s (8 atoms, 1,008 k-points) to 98 s (32 atoms, 56 k-points, cell with vacuum) on 16 vCPUs, summing to 3.5 min.", "r²SCAN+rVV10 single point, 4 runs: from 11 s (8 atoms, 169 k-points, cell with vacuum) to 62 s (4 atoms, 1,872 k-points) on 4 vCPUs (AMD EPYC), summing to 2.5 min.", "r²SCAN+rVV10 single point with band energies, 2 runs (cell with vacuum): 21 s (16 atoms, 104 k-points, bands at 26 k-points) and 55 s (28 atoms, 64 k-points, bands at 20 k-points) on 16 vCPUs (AMD EPYC).", "Together these used 4.3 vCPU-hours.", "These runs were for 4 cuts of its faces together."]}}